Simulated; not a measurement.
{"formula": "SrAg2Ta2O7", "space_group": "Immm", "property": "band gap under pressure", "method": {"name": "r²SCAN, from cells of slightly less and more volume with the shape and atoms relaxed, at 0 K", "program": "dft", "known_error": "In our tests of r²SCAN on nine mostly stiff crystals without moments, the gap's dE/d ln V was on average 1.0 eV from the measured one and its dE/dP 7 meV per GPa, though a soft crystal's error per GPa can be many times that."}, "notes": ["The slopes leave out spin–orbit coupling, which can change them.", "The remaining notes are on the crystal's structure and ground state.", "r²SCAN puts Cu's and Ag's filled d levels too high, so such a compound's gap is typically 0.8 to 1.5 eV too narrow, and can close."], "caution": "Some of these results are doubtful; see the notes after them.", "structure": {"cell": {"a": 3.959, "b": 3.968, "c": 21.188}, "sites": [["Ag", "4i", 0, 0, 0.2464], ["Sr", "2b", 0, 0.5, 0.5], ["Ta", "4j", 0.5, 0, 0.4023], ["O", "2d", 0.5, 0, 0.5], ["O", "4i", 0, 0, 0.0884], ["O", "4i", 0, 0, 0.4119], ["O", "4j", 0.5, 0, 0.3127]], "relaxed_in": "r²SCAN", "starting_structure": "a calculated one from the Alexandria database"}, "values": {"gap_slope_with_pressure_meV_per_GPa": null, "gap_slope_with_log_volume_eV": null, "least_direct_gap_slope_with_log_volume_eV": null, "hydrostatic_bulk_modulus_GPa": null}, "ground_state": {"method": "r²SCAN", "program": "dft", "energy_above_hull_meV_per_atom": 56, "band_gap_eV": 1.45, "band_gap_with_spin_orbit_eV": 1.42, "magnetic_order": "none"}, "notes_on_the_results": {"notes": ["Under pressure the cell's shape doesn't follow smoothly, so the numbers that follow may be far off, and don't count as results. With 2% less and more volume (steps of 0.02 in ln V), and the shape and atoms relaxed, the pressure changes by +3.27 and −2.60 GPa, which is a bulk modulus of 147 GPa. Each 1% of volume changes a by 0.17%, b by 0.21% and c by 0.61%. The r²SCAN gap changes by +43 meV when squeezed and by +14 meV when stretched. Those make no single slope. The squeezed side alone gives a dE/d ln V of −2.13 eV and the stretched side 0.68, and neither counts as a result. The least direct gap changes by +86 meV when squeezed and by −93 meV when stretched, so its dE/d ln V is −4.48 eV and its dE/dP is 30.5 meV per GPa.", "Its elastic constants didn't settle whether the structure is mechanically stable, and these results are for it with its symmetry kept."]}, "run_times": {"this_property": ["r²SCAN relaxation in a fixed cell, 8 runs (12 atoms, 240 k-points): from 9 s (1 step) to 57 s (7 steps) on 16 vCPUs, summing to 3.3 min.", "r²SCAN single point with band energies, 3 runs (12 atoms, 64 k-points): from 8 s (bands at 43 k-points) to 13 s (bands at 51 k-points) on 4 vCPUs (AMD EPYC), summing to 32 s.", "Together these used 54 vCPU-minutes."]}}